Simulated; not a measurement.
{"material": "Ag(111) on TiN(001) (rock salt structure)", "family": "metal films on conducting carbides and nitrides", "design": {"metal": "Ag(111)", "substrate": "TiN(001)"}, "interface": "Ag(111) on TiN(001) (rock salt structure)", "metal_structure": "fcc", "model": "A clean film on a clean face, at 0 K. It is strained to a common cell with at least six of its atoms to a layer, and never to a smaller one or a multiple of that, even where the two lattices match, so it usually meets the face at many different sites. The work of adhesion is the work to part them, or twice the metal's surface energy if that is less. The contact angle follows from it by the Young–Dupré equation.", "method": "r²SCAN+rVV10 with PAW at 450 eV, in the DFT code. The learned potential PET-MAD searched for the face's reconstruction and the film's placing, and DFT relaxed the lowest that it found, with the ceramic's lower half held and the film's outer layers rigid. There is no dipole correction. Each material's crystal and surface energy, and an insulator's band edges, were calculated once beforehand, and aren't among this design's timed runs.", "check_against_measurements": {"summary": "The work of adhesion was compared with published wetting, mostly read at second hand (Samsonov 1980, Xiao 1996, Nicholas 1998, Frage 2002, and others). Nearly all is of liquid drops, whose works were divided by 0.78, the median ratio of the liquids' measured tensions to the calculated surface energies. Only six pairs on these crystals were scored, too few for a verdict. Changes between Ag, Cu, Co and Ni on TiN were 0.89 J/m² off, against 1.68 for predicting none. The one change of substrate was 2.7 J/m² off, against a single doubtful angle for Co on ZrN, so the least change is supported only for a change of metal. On TiN and TiC, Ag, Cu, Co and Sn came out 0.5 to 1.2 J/m² too high. Pairs that reacted in the laboratory or were disputed were left out, though some are allowed here, such as Co on TiC. The angle was not scored, and the height is unchecked. Those six are all on the rock salt structure. Two that were found later, Cu on Mo₂C and Ag on Ti₂SnC, were missed by 0.1 and 0.2 J/m². The second was calculated to wet fully, so its value is just twice silver's surface energy. The other structures are unchecked, as are films of Sb, Bi and compounds.", "properties": {"work of adhesion": {"bar": "missed, with an error in a change of 1.30 J/m² where at most 0.45 was allowed, on 4 independent changes where 8 were needed", "least_change_taken_as_resolved": "1.5 J/m²"}}}, "work_of_adhesion_J_per_m2": 1.4, "work_to_part_J_per_m2": 1.4, "work_to_part_before_sides_relax_J_per_m2": 1.63, "work_to_part_by_PET_MAD_J_per_m2": 0.78, "contact_angle_degrees": 83, "metal_surface_energy_J_per_m2": 1.24, "ceramic_surface_energy_mean_of_both_faces_J_per_m2": 1.86, "first_layer_above_highest_ceramic_atom_angstrom": 2.75, "first_layer_to_nearest_ceramic_atom": {"Ag–Ti": {"least_angstrom": 2.92, "mean_angstrom": 3.04}, "Ag–N": {"least_angstrom": 2.66, "mean_angstrom": 3.01}}, "area_angstrom2": 98.2, "film_principal_strains": [0.0367, -0.0594], "angle_as_laid_between_film_shortest_in_plane_bond_and_face_shortest_repeat_degrees": 13.0, "k_mesh": [3, 3, 1], "structure_relaxed_by_PET_MAD": {"cell_angstrom": [[2.988, 8.963, 0.0], [-8.963, 5.975, 0.0], [0.0, 0.0, 27.395]], "elements": ["Ti", "Ti", "Ti", "Ti", "Ti", "Ti", "Ti", "Ti", "Ti", "Ti", "Ti", "N", "N", "N", "N", "N", "N", "N", "N", "N", "N", "N", "Ti", "Ti", "Ti", "Ti", "Ti", "Ti", "Ti", "Ti", "Ti", "Ti", "Ti", "N", "N", "N", "N", "N", "N", "N", "N", "N", "N", "N", "Ti", "Ti", "Ti", "Ti", "Ti", "Ti", "Ti", "Ti", "Ti", "Ti", "Ti", "N", "N", "N", "N", "N", "N", "N", "N", "N", "N", "N", "Ti", "Ti", "Ti", "Ti", "Ti", "Ti", "Ti", "Ti", "Ti", "Ti", "Ti", "N", "N", "N", "N", "N", "N", "N", "N", "N", "N", "N", "Ag", "Ag", "Ag", "Ag", "Ag", "Ag", "Ag", "Ag", "Ag", "Ag", "Ag", "Ag", "Ag", "Ag", "Ag", "Ag", "Ag", "Ag", "Ag", "Ag", "Ag", "Ag", "Ag", "Ag", "Ag", "Ag", "Ag", "Ag", "Ag", "Ag", "Ag", "Ag", "Ag", "Ag", "Ag", "Ag", "Ag", "Ag", "Ag", "Ag", "Ag", "Ag", "Ag", "Ag", "Ag", "Ag", "Ag", "Ag", "Ag", "Ag", "Ag", "Ag", "Ag", "Ag", "Ag", "Ag"], "positions_angstrom": [[-4.482, 7.469, 5.66], [-4.482, 10.456, 5.66], [-4.482, 13.444, 5.66], [-1.494, 4.481, 5.66], [-1.494, 7.469, 5.66], [-1.494, 10.456, 5.66], [-4.482, 4.481, 5.66], [-7.469, 7.469, 5.66], [1.494, 4.481, 5.66], [1.494, 7.469, 5.66], [-1.494, 1.493, 5.66], [-5.976, 8.963, 5.5], [-5.976, 11.95, 5.5], [2.987, 8.963, 5.5], [-2.988, 5.975, 5.5], [-2.988, 8.963, 5.5], [-2.988, 11.95, 5.5], [-5.976, 5.975, 5.5], [-0.0, 2.987, 5.5], [-0.0, 5.975, 5.5], [-0.0, 8.963, 5.5], [-2.988, 2.987, 5.5], [-5.975, 5.975, 7.657], [-5.975, 8.963, 7.657], [-5.975, 11.95, 7.657], [-2.988, 2.988, 7.657], [-2.988, 5.975, 7.657], [-2.988, 8.963, 7.657], [-2.988, 11.95, 7.657], [0.0, 0.0, 7.657], [-0.0, 2.988, 7.657], [-0.0, 5.975, 7.657], [0.0, 8.963, 7.657], [-4.482, 7.469, 7.657], [-4.482, 10.457, 7.657], [-4.482, 13.444, 7.657], [-1.494, 4.481, 7.657], [-1.494, 7.469, 7.657], [-1.494, 10.457, 7.657], [-4.482, 4.481, 7.657], [-7.469, 7.469, 7.657], [1.494, 4.481, 7.657], [1.494, 7.469, 7.657], [-1.494, 1.494, 7.657], [-4.486, 7.468, 9.761], [-4.483, 10.457, 9.763], [-4.479, 13.45, 9.762], [-1.496, 4.483, 9.761], [-1.497, 7.472, 9.764], [-1.492, 10.459, 9.76], [-4.48, 4.482, 9.758], [-7.469, 7.474, 9.76], [1.49, 4.485, 9.758], [1.492, 7.472, 9.761], [-1.493, 1.495, 9.762], [-5.975, 8.965, 9.81], [-5.973, 11.952, 9.81], [0.003, 0.001, 9.811], [-2.988, 5.976, 9.81], [-2.988, 8.964, 9.812], [-2.986, 11.95, 9.81], [-5.974, 5.976, 9.81], [0.001, 2.989, 9.81], [0.0, 5.977, 9.808], [0.001, 8.963, 9.81], [-2.986, 2.987, 9.809], [-5.974, 5.978, 11.858], [-5.982, 8.96, 11.854], [-5.975, 11.938, 11.849], [-2.978, 2.98, 11.853], [-2.991, 5.978, 11.852], [-2.994, 8.975, 11.854], [-2.981, 11.96, 11.85], [2.996, 8.955, 11.855], [-0.002, 2.994, 11.854], [-0.008, 5.987, 11.849], [0.004, 8.963, 11.853], [-4.484, 7.469, 11.899], [-4.482, 10.458, 11.89], [-4.477, 13.447, 11.891], [-1.494, 4.484, 11.874], [-1.494, 7.473, 11.88], [-1.488, 10.458, 11.885], [-4.475, 4.479, 11.895], [-7.469, 7.475, 11.893], [1.488, 4.487, 11.885], [1.495, 7.469, 11.874], [-1.489, 1.493, 11.875], [-6.063, 12.553, 14.824], [-6.717, 15.318, 14.791], [-9.484, 16.383, 14.698], [-3.267, 11.433, 14.823], [-4.552, 16.984, 14.616], [-7.34, 18.081, 14.748], [-10.13, 19.168, 14.585], [-3.915, 14.214, 14.717], [-5.175, 19.767, 14.666], [-7.951, 20.836, 14.777], [-1.778, 15.979, 14.606], [-8.82, 13.59, 14.769], [-8.578, 23.6, 14.842], [-2.423, 18.738, 14.759], [-4.935, 11.363, 17.182], [-5.567, 14.148, 17.167], [-8.362, 15.226, 17.147], [-11.11, 16.264, 17.187], [-3.436, 15.856, 17.077], [-6.203, 16.916, 17.136], [-9.009, 18.011, 17.092], [-2.794, 13.078, 17.135], [-4.084, 18.618, 17.108], [-6.838, 19.675, 17.149], [-9.647, 20.77, 17.079], [-4.723, 21.392, 17.161], [-7.481, 22.439, 17.195], [-1.311, 17.552, 17.147], [-3.802, 10.205, 19.542], [-4.442, 12.979, 19.542], [-7.216, 14.046, 19.542], [-9.991, 15.113, 19.542], [-2.308, 14.686, 19.542], [-5.082, 15.753, 19.542], [-7.857, 16.82, 19.542], [-10.631, 17.887, 19.542], [-2.948, 17.46, 19.542], [-5.723, 18.527, 19.542], [-8.497, 19.594, 19.542], [-3.589, 20.235, 19.542], [-6.363, 21.302, 19.542], [-9.137, 22.369, 19.542], [-6.078, 12.766, 21.895], [-6.718, 15.54, 21.895], [-9.493, 16.607, 21.895], [-3.304, 11.698, 21.895], [-4.584, 17.247, 21.895], [-7.359, 18.314, 21.895], [-10.133, 19.381, 21.895], [-3.944, 14.473, 21.895], [-5.225, 20.021, 21.895], [-7.999, 21.088, 21.895], [-1.81, 16.18, 21.895], [-8.852, 13.832, 21.895], [-8.639, 23.862, 21.895], [-2.45, 18.954, 21.895]]}, "structure_relaxed_by_DFT": {"cell_angstrom": [[2.988, 8.963, 0.0], [-8.963, 5.975, 0.0], [0.0, 0.0, 27.395]], "elements": ["Ti", "Ti", "Ti", "Ti", "Ti", "Ti", "Ti", "Ti", "Ti", "Ti", "Ti", "N", "N", "N", "N", "N", "N", "N", "N", "N", "N", "N", "Ti", "Ti", "Ti", "Ti", "Ti", "Ti", "Ti", "Ti", "Ti", "Ti", "Ti", "N", "N", "N", "N", "N", "N", "N", "N", "N", "N", "N", "Ti", "Ti", "Ti", "Ti", "Ti", "Ti", "Ti", "Ti", "Ti", "Ti", "Ti", "N", "N", "N", "N", "N", "N", "N", "N", "N", "N", "N", "Ti", "Ti", "Ti", "Ti", "Ti", "Ti", "Ti", "Ti", "Ti", "Ti", "Ti", "N", "N", "N", "N", "N", "N", "N", "N", "N", "N", "N", "Ag", "Ag", "Ag", "Ag", "Ag", "Ag", "Ag", "Ag", "Ag", "Ag", "Ag", "Ag", "Ag", "Ag", "Ag", "Ag", "Ag", "Ag", "Ag", "Ag", "Ag", "Ag", "Ag", "Ag", "Ag", "Ag", "Ag", "Ag", "Ag", "Ag", "Ag", "Ag", "Ag", "Ag", "Ag", "Ag", "Ag", "Ag", "Ag", "Ag", "Ag", "Ag", "Ag", "Ag", "Ag", "Ag", "Ag", "Ag", "Ag", "Ag", "Ag", "Ag", "Ag", "Ag", "Ag", "Ag"], "positions_angstrom": [[-4.482, 7.469, 5.66], [-4.482, 10.456, 5.66], [-4.482, 13.444, 5.66], [-1.494, 4.481, 5.66], [-1.494, 7.469, 5.66], [-1.494, 10.456, 5.66], [-4.482, 4.481, 5.66], [-7.469, 7.469, 5.66], [1.494, 4.481, 5.66], [1.494, 7.469, 5.66], [-1.494, 1.493, 5.66], [-5.976, 8.963, 5.5], [-5.976, 11.95, 5.5], [2.987, 8.963, 5.5], [-2.988, 5.975, 5.5], [-2.988, 8.963, 5.5], [-2.988, 11.95, 5.5], [-5.976, 5.975, 5.5], [-0.0, 2.987, 5.5], [-0.0, 5.975, 5.5], [-0.0, 8.963, 5.5], [-2.988, 2.987, 5.5], [-5.975, 5.975, 7.657], [-5.975, 8.963, 7.657], [-5.975, 11.95, 7.657], [-2.988, 2.988, 7.657], [-2.988, 5.975, 7.657], [-2.988, 8.963, 7.657], [-2.988, 11.95, 7.657], [0.0, 0.0, 7.657], [0.0, 2.988, 7.657], [0.0, 5.975, 7.657], [0.0, 8.963, 7.657], [-4.482, 7.469, 7.657], [-4.482, 10.457, 7.657], [-4.482, 13.444, 7.657], [-1.494, 4.481, 7.657], [-1.494, 7.469, 7.657], [-1.494, 10.457, 7.657], [-4.482, 4.481, 7.657], [-7.469, 7.469, 7.657], [1.494, 4.481, 7.657], [1.494, 7.469, 7.657], [-1.494, 1.494, 7.657], [-4.482, 7.47, 9.761], [-4.481, 10.457, 9.762], [-4.479, 13.443, 9.761], [-1.493, 4.482, 9.765], [-1.495, 7.47, 9.764], [-1.491, 10.457, 9.764], [-4.478, 4.481, 9.762], [-7.47, 7.47, 9.762], [1.491, 4.483, 9.764], [1.495, 7.468, 9.764], [-1.489, 1.493, 9.765], [-5.976, 8.964, 9.812], [-5.974, 11.95, 9.814], [0.003, -0.002, 9.812], [-2.988, 5.976, 9.814], [-2.988, 8.965, 9.813], [-2.985, 11.95, 9.813], [-5.974, 5.975, 9.81], [0.001, 2.988, 9.814], [-0.0, 5.977, 9.814], [0.002, 8.963, 9.812], [-2.985, 2.987, 9.812], [-5.974, 5.977, 11.859], [-5.981, 8.961, 11.865], [-5.974, 11.938, 11.866], [-2.974, 2.98, 11.868], [-2.99, 5.98, 11.868], [-2.99, 8.977, 11.864], [-2.98, 11.958, 11.864], [2.995, 8.949, 11.865], [-0.002, 2.993, 11.872], [-0.01, 5.989, 11.872], [0.006, 8.963, 11.867], [-4.483, 7.468, 11.882], [-4.482, 10.456, 11.877], [-4.476, 13.446, 11.877], [-1.494, 4.483, 11.861], [-1.494, 7.473, 11.863], [-1.486, 10.457, 11.87], [-4.476, 4.479, 11.878], [-7.469, 7.473, 11.877], [1.489, 4.487, 11.872], [1.494, 7.468, 11.861], [-1.488, 1.49, 11.859], [-6.067, 12.542, 14.727], [-6.714, 15.32, 14.691], [-9.497, 16.384, 14.598], [-3.282, 11.448, 14.734], [-4.556, 16.989, 14.538], [-7.348, 18.082, 14.636], [-10.137, 19.17, 14.51], [-3.932, 14.221, 14.629], [-5.182, 19.761, 14.582], [-7.96, 20.839, 14.67], [-1.786, 15.969, 14.536], [-8.82, 13.588, 14.654], [-8.597, 23.603, 14.742], [-2.422, 18.73, 14.668], [-4.936, 11.369, 17.07], [-5.575, 14.152, 17.052], [-8.361, 15.219, 17.029], [-11.111, 16.263, 17.07], [-3.432, 15.844, 16.988], [-6.206, 16.92, 17.024], [-9.002, 17.999, 16.989], [-2.791, 13.075, 17.031], [-4.076, 18.608, 17.013], [-6.839, 19.675, 17.032], [-9.635, 20.763, 16.99], [-4.724, 21.387, 17.046], [-7.478, 22.441, 17.069], [-1.308, 17.552, 17.044], [-3.799, 10.206, 19.394], [-4.439, 12.981, 19.394], [-7.213, 14.048, 19.394], [-9.987, 15.115, 19.394], [-2.305, 14.688, 19.394], [-5.079, 15.755, 19.394], [-7.853, 16.822, 19.394], [-10.628, 17.889, 19.394], [-2.945, 17.462, 19.394], [-5.719, 18.529, 19.394], [-8.494, 19.596, 19.394], [-3.585, 20.236, 19.394], [-6.36, 21.303, 19.394], [-9.134, 22.37, 19.394], [-6.075, 12.767, 21.747], [-6.715, 15.542, 21.747], [-9.489, 16.609, 21.747], [-3.301, 11.7, 21.747], [-4.581, 17.249, 21.747], [-7.355, 18.316, 21.747], [-10.13, 19.383, 21.747], [-3.941, 14.474, 21.747], [-5.221, 20.023, 21.747], [-7.996, 21.09, 21.747], [-1.807, 16.182, 21.747], [-8.849, 13.834, 21.747], [-8.636, 23.864, 21.747], [-2.447, 18.956, 21.747]]}, "run_times": ["search of a film's placings with PET-MAD (144 atoms): 41 s on 16 vCPUs (Intel Xeon).", "r²SCAN+rVV10 relaxation of a slab, 5 runs (56 to 144 atoms): 58 to 471 s each on 16 vCPUs (AMD EPYC, Intel Xeon)."]}